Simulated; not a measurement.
{"formula": "Mg14FeCrO16", "space_group": "Pmmm", "property": "Bader charges", "method": {"name": "r²SCAN+U (U = 2.5 eV on Fe and 1 eV on Cr), with Bader's analysis of the density", "program": "our DFT code", "known_error": "In our tests on over 100 crystals, our DFT code's and VASP's mean charges of an element differed by 0.01 e in the median, and by about 0.3 e at most, in perchlorates, where our DFT code's match a calculation with all the electrons."}, "notes": ["Sites are numbered by element in the order of the structure's list, and are given only where an element's atoms differ by 0.05 e or more.", "A Bader charge is not an oxidation state: in a salt it's usually smaller, and in an alloy it also counts how the atoms share the space.", "Our own script averages the atoms' charges, and gives any maximum of the density on a bond between two like atoms of a non-metal or metalloid to those atoms.", "The remaining notes are on the crystal's structure and ground state.", "In our tests on oxides, the gap in r²SCAN with a U missed measured ones by 0.5 eV on average, and was about as often too wide as too narrow.", "r²SCAN+U can choose the wrong magnetic order, or give one to a crystal that really has none."], "caution": "The crystal's structure or ground state is in some doubt; see the notes after the results.", "values": {"mean_charges_e": {"Mg": 1.74, "Fe": 1.4, "Cr": 1.41, "O": -1.7}, "charges_of_unlike_sites_e": {"O1": -1.74, "O2": -1.62, "O3": -1.74, "O4": -1.63, "O5": -1.74, "O6": -1.62, "O7": -1.69, "O8": -1.71, "O9": -1.74}, "mean_basin_volumes_Å3": {"Mg": 4.5, "Fe": 9.1, "Cr": 9.2, "O": 13.9}}, "structure": {"cell": {"a": 4.196, "b": 8.417, "c": 8.572}, "sites": [["Mg", "1a", 0, 0, 0], ["Mg", "1e", 0, 0.5, 0], ["Mg", "2o", 0.5, 0.2503, 0], ["Mg", "2p", 0.5, 0.2521, 0.5], ["Mg", "2s", 0.5, 0, 0.2469], ["Mg", "2t", 0.5, 0.5, 0.2457], ["Mg", "4u", 0, 0.2511, 0.2476], ["Fe", "1c", 0, 0, 0.5], ["Cr", "1g", 0, 0.5, 0.5], ["O", "1b", 0.5, 0, 0], ["O", "1d", 0.5, 0, 0.5], ["O", "1f", 0.5, 0.5, 0], ["O", "1h", 0.5, 0.5, 0.5], ["O", "2m", 0, 0.2474, 0], ["O", "2n", 0, 0.2562, 0.5], ["O", "2q", 0, 0, 0.2452], ["O", "2r", 0, 0.5, 0.2346], ["O", "4v", 0.5, 0.2495, 0.2515]], "relaxed_in": "r²SCAN+U (U = 2.5 eV on Fe and 1 eV on Cr)", "starting_structure": "a calculated one from the Materials Project"}, "ground_state": {"method": "r²SCAN+U", "program": "our DFT code", "energy_above_hull_meV_per_atom": 58, "magnetic_order": "antiferromagnetic"}, "notes_on_the_results": {"notes": ["The remaining notes are on the crystal's structure and ground state.", "The lowest calculated mixture of competing phases rests on the fitted energy of Fe, with which that metal's compounds are usually off by 0.1 eV for each of its atoms, and seldom by over 0.3. Alloys and other metal-rich compounds of Fe are left out in r²SCAN+U, and one of them might lower the mixture."]}, "run_times": {"this_property": ["Our DFT code, r²SCAN+U single point with Bader charges (64 atoms, 90 k-points, spin-polarised): 88 s on 16 vCPUs (AMD EPYC)."]}}